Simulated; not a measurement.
{"formula": "Mn2Fe4GeSi", "space_group": "R-3m", "property": "altermagnetism and spin splitting", "method": {"name": "r²SCAN", "program": "dft", "known_error": "Its classing of a given order agreed with a second analysis for all 137 antiferromagnets in our tests, so it is as sure as the calculated order and structure."}, "notes": ["The remaining notes are on the crystal's structure and ground state.", "r²SCAN puts the magnetic metals Cr, Fe and Co too low in energy beside many of their compounds, so one that has been made can seem unstable, most of all where that element is among its competing phases.", "A non-collinear magnetic order, of which none was calculated, may be lower.", "r²SCAN can give a metal moments that are too large, or that the real one lacks, and can choose the wrong order."], "caution": "The crystal's structure or ground state is in some doubt; see the notes after the results.", "values": {"is_altermagnet": false, "largest_spin_moment_within_a_sphere_μB": 2.84}, "structure": {"cell": {"a": 4.038, "c": 19.811}, "sites": [["Mn", "6c", 0, 0, 0.2471], ["Fe", "6c", 0, 0, 0.1254], ["Fe", "6c", 0, 0, 0.3763], ["Ge", "3a", 0, 0, 0], ["Si", "3b", 0, 0, 0.5]], "relaxed_in": "r²SCAN", "starting_structure": "a calculated one from the Materials Project"}, "ground_state": {"method": "r²SCAN", "program": "dft", "energy_above_hull_meV_per_atom": 110, "magnetic_order": "antiferromagnetic"}, "notes_on_the_results": {"notes": ["In the calculated order, spins are parallel out to 2.41 Å, and opposed in 1/3 of the Fe1–Mn pairs at 2.46 Å and in 2/3 of the Fe2–Mn pairs at 2.48 Å. An element's sites are numbered as they come in the structure. The real crystal's pattern can be another.", "It isn't an altermagnet, since a translation takes one spin's atoms to the other's, which makes the two spins' bands the same at every k-point. None of the orders that were searched is one.", "The remaining notes are on the crystal's structure and ground state.", "In its magnetic order, a distortion strains the crystal by up to 1.2% and shifts atoms by up to 0.06 Å, which is averaged out in the structure that is given."]}}